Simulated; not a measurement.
{"series": "A free film of polar orthorhombic (Pca2₁) ZrO2 with (101) faces, 8 layers of cations thick, at its crystal's own lattice, with n × (OH⁻ added on the polarisation's positive face and H⁺ added on its negative one) in the cell", "what_changes": "the number n", "about": "These values are gathered from the members' own records, and the series may have further members that aren't given here. A pair of members is compared in the methods that have both. The methods disagree on it if two put it in opposite orders, each by more than any stated margin, and it's otherwise too close to tell if one is within that margin. Signs are counted likewise. A percentage is null where the mean size is within the margin. Agreement between methods doesn't show that they're right.", "quantities": [{"quantity": "the film's energy over the compound's usual crystal, against free H2O at 0 K, in meV per cation", "methods_and_checks": ["Single points, in VASP unless another code is named, on r²SCAN+rVV10 structures that the learned potential PET-MAD searched, at 0 K with static nuclei. One-shot HSE06 is HSE06's energy and levels on r²SCAN+rVV10's orbitals, without self-consistency. It hasn't been checked against measurements. A search with twice the effort, from another seed, found a lower form, by over 0.02 J/m², in 3 of 34 films with an ending or moved ions that keep their phase. The largest gain was 0.09 J/m², or 8% of their mean surface energy. The records give the forms so found, but a film with no such start may have missed as much."], "members": [{"member": "n = 1", "note": "The bare film that its change counts from is only metastable, 0.24 J/m² over one that has left the phase, in r²SCAN+rVV10.", "r²SCAN+rVV10": 439.1, "r²SCAN": 397.3, "PBEsol": 383.1, "LDA": 418.2, "one-shot HSE06": 396.5, "HSE06": 396.5}, {"member": "n = 2", "note": "A film that we count as having left this phase is 0.06 J/m² lower in r²SCAN+rVV10. Its faces have over 11 μC/cm² of uncancelled charge. The bare film that its change counts from is only metastable, 0.24 J/m² over one that has left the phase, in r²SCAN+rVV10. It seems to have split into two opposed polar domains, so no shift is given.", "r²SCAN+rVV10": 364.0, "r²SCAN": 335.1, "PBEsol": 321.5, "LDA": 331.7, "one-shot HSE06": 349.9}], "agreement": {"margin": 3.0, "all methods": {"on_each_member's_sign": {"agree": 2, "disagree": 0}, "on_each_pair's_order": {"agree": 1, "disagree": 0}}, "r²SCAN against r²SCAN+rVV10": {"on_each_member's_sign": {"agree": 2, "disagree": 0}, "on_each_pair's_order": {"agree": 1, "disagree": 0}, "mean_difference": -35.3, "mean_absolute_difference_as_percent_of_the_mean_size": 8.8, "mean_absolute_difference_in_changes_between_members_as_percent_of_their_mean_size": 17.2}, "PBEsol against r²SCAN+rVV10": {"on_each_member's_sign": {"agree": 2, "disagree": 0}, "on_each_pair's_order": {"agree": 1, "disagree": 0}, "mean_difference": -49.2, "mean_absolute_difference_as_percent_of_the_mean_size": 12.3, "mean_absolute_difference_in_changes_between_members_as_percent_of_their_mean_size": 18.0}, "LDA against r²SCAN+rVV10": {"on_each_member's_sign": {"agree": 2, "disagree": 0}, "on_each_pair's_order": {"agree": 1, "disagree": 0}, "mean_difference": -26.6, "mean_absolute_difference_as_percent_of_the_mean_size": 6.6, "mean_absolute_difference_in_changes_between_members_as_percent_of_their_mean_size": 15.2}, "one-shot HSE06 against r²SCAN+rVV10": {"on_each_member's_sign": {"agree": 2, "disagree": 0}, "on_each_pair's_order": {"agree": 1, "disagree": 0}, "mean_difference": -28.4, "mean_absolute_difference_as_percent_of_the_mean_size": 7.1, "mean_absolute_difference_in_changes_between_members_as_percent_of_their_mean_size": 37.9}}}, {"quantity": "the film's gap, in eV", "methods_and_checks": ["Single points, in VASP unless another code is named, on r²SCAN+rVV10 structures that the learned potential PET-MAD searched, at 0 K with static nuclei. One-shot HSE06 is HSE06's energy and levels on r²SCAN+rVV10's orbitals, without self-consistency. The crystals' ionisation energies in HSE06, one-shot or self-consistent, against 9 from photoemission on oxides and GaN: 7% off on average (our mark is 10%), and 3 are too large in size; the changes between them are 71% off (mark 50%), and 24 of 27 go the right way. This missed our marks. A search with twice the effort, from another seed, found a lower form, by over 0.02 J/m², in 3 of 34 films with an ending or moved ions that keep their phase. The largest gain was 0.09 J/m², or 8% of their mean surface energy. The records give the forms so found, but a film with no such start may have missed as much. With hydrogen on the faces, the levels depend on which of several nearly tied arrangements is lowest. In 33 of our first 94 watered films with several forms, those within 0.1 eV of each other differed by over 0.5 eV in the vacuum's step, and by up to 1.9 eV, or 30% of an ionisation energy. One-shot gaps are wider than self-consistent ones by 10% in TiO2, 32% in CeO2, and within 5% of them in our other compounds that had both."], "members": [{"member": "n = 1", "note": "The bare film that its change counts from is only metastable, 0.24 J/m² over one that has left the phase, in r²SCAN+rVV10.", "r²SCAN+rVV10": 4.11, "one-shot HSE06": 5.3, "HSE06": 5.17}, {"member": "n = 2", "note": "A film that we count as having left this phase is 0.06 J/m² lower in r²SCAN+rVV10. Its faces have over 11 μC/cm² of uncancelled charge. The bare film that its change counts from is only metastable, 0.24 J/m² over one that has left the phase, in r²SCAN+rVV10. It seems to have split into two opposed polar domains, so no shift is given.", "r²SCAN+rVV10": 3.97, "one-shot HSE06": 4.99}], "agreement": {"margin": 0.05, "all methods": {"on_each_member's_sign": {"agree": 2, "disagree": 0}, "on_each_pair's_order": {"agree": 1, "disagree": 0}}, "one-shot HSE06 against r²SCAN+rVV10": {"on_each_member's_sign": {"agree": 2, "disagree": 0}, "on_each_pair's_order": {"agree": 1, "disagree": 0}, "mean_difference": 1.1, "mean_absolute_difference_as_percent_of_the_mean_size": 27.4, "mean_absolute_difference_in_changes_between_members_as_percent_of_their_mean_size": 121.4}}}, {"quantity": "the energy of the change from the bare film, against free H2O at 0 K, in eV for each pair of charges", "methods_and_checks": ["Single points, in VASP unless another code is named, on r²SCAN+rVV10 structures that the learned potential PET-MAD searched, at 0 K with static nuclei. One-shot HSE06 is HSE06's energy and levels on r²SCAN+rVV10's orbitals, without self-consistency. It hasn't been checked against measurements. A search with twice the effort, from another seed, found a lower form, by over 0.02 J/m², in 3 of 34 films with an ending or moved ions that keep their phase. The largest gain was 0.09 J/m², or 8% of their mean surface energy. The records give the forms so found, but a film with no such start may have missed as much."], "members": [{"member": "n = 1", "note": "The bare film that its change counts from is only metastable, 0.24 J/m² over one that has left the phase, in r²SCAN+rVV10.", "r²SCAN+rVV10": -3.451, "r²SCAN": -3.243, "PBEsol": -2.963, "LDA": -3.314, "one-shot HSE06": -2.894, "HSE06": -2.89}, {"member": "n = 2", "note": "A film that we count as having left this phase is 0.06 J/m² lower in r²SCAN+rVV10. Its faces have over 11 μC/cm² of uncancelled charge. The bare film that its change counts from is only metastable, 0.24 J/m² over one that has left the phase, in r²SCAN+rVV10. It seems to have split into two opposed polar domains, so no shift is given.", "r²SCAN+rVV10": -2.326, "r²SCAN": -2.119, "PBEsol": -1.974, "LDA": -2.349, "one-shot HSE06": -1.82}], "agreement": {"margin": 0.03, "all methods": {"on_each_member's_sign": {"agree": 2, "disagree": 0}, "on_each_pair's_order": {"agree": 1, "disagree": 0}}, "r²SCAN against r²SCAN+rVV10": {"on_each_member's_sign": {"agree": 2, "disagree": 0}, "on_each_pair's_order": {"agree": 1, "disagree": 0}, "mean_difference": 0.208, "mean_absolute_difference_as_percent_of_the_mean_size": 7.2, "mean_absolute_difference_in_changes_between_members_as_percent_of_their_mean_size": 0.1}, "PBEsol against r²SCAN+rVV10": {"on_each_member's_sign": {"agree": 2, "disagree": 0}, "on_each_pair's_order": {"agree": 1, "disagree": 0}, "mean_difference": 0.42, "mean_absolute_difference_as_percent_of_the_mean_size": 14.5, "mean_absolute_difference_in_changes_between_members_as_percent_of_their_mean_size": 12.1}, "LDA against r²SCAN+rVV10": {"on_each_member's_sign": {"agree": 2, "disagree": 0}, "on_each_pair's_order": {"agree": 1, "disagree": 0}, "mean_difference": 0.057, "mean_absolute_difference_as_percent_of_the_mean_size": 2.8, "mean_absolute_difference_in_changes_between_members_as_percent_of_their_mean_size": 14.2}, "one-shot HSE06 against r²SCAN+rVV10": {"on_each_member's_sign": {"agree": 2, "disagree": 0}, "on_each_pair's_order": {"agree": 1, "disagree": 0}, "mean_difference": 0.531, "mean_absolute_difference_as_percent_of_the_mean_size": 18.4, "mean_absolute_difference_in_changes_between_members_as_percent_of_their_mean_size": 4.5}}}, {"quantity": "the vacuum's level beside the polarisation's negative face, over that beside its positive one, in eV", "methods_and_checks": ["Single points, in VASP unless another code is named, on r²SCAN+rVV10 structures that the learned potential PET-MAD searched, at 0 K with static nuclei. One-shot HSE06 is HSE06's energy and levels on r²SCAN+rVV10's orbitals, without self-consistency. It hasn't been checked against measurements. A search with twice the effort, from another seed, found a lower form, by over 0.02 J/m², in 3 of 34 films with an ending or moved ions that keep their phase. The largest gain was 0.09 J/m², or 8% of their mean surface energy. The records give the forms so found, but a film with no such start may have missed as much. With hydrogen on the faces, the levels depend on which of several nearly tied arrangements is lowest. In 33 of our first 94 watered films with several forms, those within 0.1 eV of each other differed by over 0.5 eV in the vacuum's step, and by up to 1.9 eV, or 30% of an ionisation energy."], "members": [{"member": "n = 1", "note": "The bare film that its change counts from is only metastable, 0.24 J/m² over one that has left the phase, in r²SCAN+rVV10.", "r²SCAN+rVV10": -0.05, "r²SCAN": -0.06, "PBEsol": -0.02, "LDA": 0.0}, {"member": "n = 2", "note": "A film that we count as having left this phase is 0.06 J/m² lower in r²SCAN+rVV10. Its faces have over 11 μC/cm² of uncancelled charge. The bare film that its change counts from is only metastable, 0.24 J/m² over one that has left the phase, in r²SCAN+rVV10. It seems to have split into two opposed polar domains, so no shift is given.", "r²SCAN+rVV10": -0.24, "r²SCAN": -0.25, "PBEsol": -0.15, "LDA": -0.1}], "agreement": {"margin": 0.05, "all methods": {"on_each_member's_sign": {"agree": 1, "disagree": 0, "too_close_to_tell": 1}, "on_each_pair's_order": {"agree": 1, "disagree": 0}}, "r²SCAN against r²SCAN+rVV10": {"on_each_member's_sign": {"agree": 1, "disagree": 0, "too_close_to_tell": 1}, "on_each_pair's_order": {"agree": 1, "disagree": 0}, "mean_difference": -0.01, "mean_absolute_difference_as_percent_of_the_mean_size": 6.9, "mean_absolute_difference_in_changes_between_members_as_percent_of_their_mean_size": 0.0}, "PBEsol against r²SCAN+rVV10": {"on_each_member's_sign": {"agree": 1, "disagree": 0, "too_close_to_tell": 1}, "on_each_pair's_order": {"agree": 1, "disagree": 0}, "mean_difference": 0.06, "mean_absolute_difference_as_percent_of_the_mean_size": 41.4, "mean_absolute_difference_in_changes_between_members_as_percent_of_their_mean_size": 31.6}, "LDA against r²SCAN+rVV10": {"on_each_member's_sign": {"agree": 1, "disagree": 0, "too_close_to_tell": 1}, "on_each_pair's_order": {"agree": 1, "disagree": 0}, "mean_difference": 0.095, "mean_absolute_difference_as_percent_of_the_mean_size": 65.5, "mean_absolute_difference_in_changes_between_members_as_percent_of_their_mean_size": 47.4}}}]}